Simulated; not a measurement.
{"formula": "RbKPbBr4", "space_group": "I4mm", "property": "refractive index and optical absorption", "method": {"name": "r²SCAN with spin–orbit coupling, by independent particles, with the shift that would give HSE06's gap without the coupling, and without excitons, local fields or phonons", "program": "dft", "known_error": "In our tests it missed 15 measured gaps of compounds of Tl, Pb or Bi by 0.4 eV on average, mostly too low, and eight refractive indices were 4% too high."}, "notes": ["Each transition is smeared by 0.1 eV, which limits how well an onset is placed.", "If this is a halide perovskite, its gap with the coupling is far too narrow: in our tests by 0.5 eV with germanium, and in static cubic cells by 1.1 to 2.1 with tin and 1.5 with lead.", "The remaining notes are on the crystal's structure and ground state.", "Without spin–orbit coupling, the gap in r²SCAN+rVV10 of a halide of Tl or Pb is typically about 10% too narrow.", "With spin–orbit coupling a gap in r²SCAN+rVV10 is usually too narrow, so it needn't be nearer the real one than the gap without."], "structure": {"cell": {"a": 5.821, "c": 16.977}, "sites": [["Rb", "2a", 0, 0, 0], ["K", "2a", 0, 0, 0.2711], ["Pb", "2a", 0, 0, 0.6343], ["Br", "2a", 0, 0, 0.458], ["Br", "2a", 0, 0, 0.8073], ["Br", "4b", 0, 0.5, 0.1393]], "relaxed_in": "r²SCAN+rVV10", "starting_structure": "a calculated one from the Alexandria database"}, "values": {"refractive_index_at_long_wavelengths": 1.93, "electronic_permittivity": 3.73, "refractive_index_at_589_nm": 2.05, "refractive_index_at_589_nm_by_polarisation": {"across c": 2.11, "along c": 1.95}, "birefringence_at_long_wavelengths": 0.115, "birefringence_at_589_nm": 0.166, "abbe_number": null, "onset_of_direct_absorption_at_1_per_μm_eV": 1.88, "onset_above_band_gap_eV": 0.0, "onset_of_direct_absorption_at_10_per_μm_eV": 3.18, "direct_absorption_at_589_nm_per_μm": 5.4, "efficiency_of_an_ideal_solar_cell_0.5_μm_thick_by_direct_absorption_percent": 25.2}, "ground_state": {"method": "r²SCAN+rVV10", "program": "dft", "energy_above_hull_meV_per_atom": 101, "magnetic_order": "none"}, "notes_on_the_results": {"notes": ["Every transition is moved up by 0.28 eV, which without the coupling would make the least direct gap 2.77 eV, as in HSE06. The coupling narrows r²SCAN's least direct gap by 0.89 eV, to 1.60 eV, which the shift makes 1.88 eV. It narrows r²SCAN's band gap by 0.89 eV, and the same change turns the 2.77 eV in HSE06 into 1.88 eV.", "Some polarisation reaches 1 per μm at 1.88 eV, and at 2.78 eV all of them do, a spread of 0.90 eV. By axis, it is first reached at 1.88 eV across c and 2.78 eV along c.", "Up to 9 eV, the mean ε₂, smoothed by 0.1 eV, has peaks of 2.6 at 3.5 eV, 3.1 at 5.2 eV and 3.2 at 8.7 eV.", "Light of 589 nm lies above the direct gap, so the index there is the real part of a complex one, which we haven't tested and which can change fast with the wavelength. The mean index doesn't rise from 656 nm to 486, where it is 2.21 and 2.06, so it has no Abbe number.", "Sunlight (AM1.5G) offers 17.5 mA/cm² above the band gap of 1.88 eV, of which a film 500 nm thick on a mirror, with no reflection at its front, absorbs 17.3. With only the radiative loss of a perfect absorber with that gap, a film's efficiency would be 25.2%.", "Without the coupling, by the same functional and shift, absorption would reach 1 per μm at 2.77 eV, which is at its band gap of 2.77 eV; the spread between polarisations would be 1.17 eV; the index at 589 nm would be 1.99; the Abbe number would be 6.8; a film's efficiency would be 7.6%."]}, "run_times": {"this_property": ["r²SCAN single point, 2 runs (7 atoms): 9 s (32 k-points) and 13 s (147 k-points) on 4 vCPUs (Intel Xeon).", "r²SCAN single point with band energies, 2 runs (7 atoms, 32 k-points): 12 s (bands at 14 k-points) and 18 s (bands at 41 k-points) on 4 vCPUs (Intel Xeon).", "HSE06 single point with band energies (7 atoms, 32 k-points, bands at 1 k-point): 12 s on 16 vCPUs (Intel Xeon).", "r²SCAN+SOC single point with band energies (7 atoms, 32 k-points, with a search for the band edges over many further k-points): 11 s on 16 vCPUs (Intel Xeon).", "r²SCAN+SOC single point with independent-particle optics (7 atoms, 75 k-points, 9,375-point k-mesh for the optics, 158 bands): 19 min on 16 vCPUs (Intel Xeon).", "r²SCAN single point with independent-particle optics (7 atoms, 75 k-points, 9,375-point k-mesh for the optics, 79 bands): 2.2 min on 16 vCPUs (Intel Xeon).", "r²SCAN single point with independent-particle optics (7 atoms, 75 k-points, 79 bands, k·p interpolation between the k-points): 29 s on 4 vCPUs (Intel Xeon).", "Together these used 5.9 vCPU-hours."]}}